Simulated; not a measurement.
{"formula": "HgCdTe2", "space_group": "P3m1", "property": "point defect", "of": {"defect": "Cd on Hg's site"}, "method": {"name": "r²SCAN+rVV10 supercell at one k-point, searched from several starting structures in PBEsol, corrected for its size, and set against HSE06's band edges", "program": "VASP 6.6.1, with our DFT code for the band edges and the permittivity, and pydefect 0.10.1 for the correction", "known_error": "This sort of defect wasn't checked systematically, but donors' levels deeper than 0.1 eV were 0.4 eV from measured ones on average, and anion vacancies' 0.6 eV; formation energies were 0.5 eV off for Schottky and Frenkel pairs, nearly all in halides, and a like calculation of neutral oxygen vacancies was 0.8 eV off."}, "notes": ["An electron that might trap itself beside it wasn't sought. Only the nearest neighbours are listed, so longer bonds may be left out.", "The remaining notes are on the crystal's structure and ground state.", "With spin–orbit coupling a gap in r²SCAN+rVV10 is usually too narrow, so it needn't be nearer the real one than the gap without."], "caution": "Some of these results are doubtful; see the notes after them.", "structure": {"cell": {"a": 4.606, "c": 7.556}, "sites": [["Hg", "1a", 0, 0, 0], ["Cd", "1b", "1/3", "2/3", 0.4985], ["Te", "1a", 0, 0, 0.3747], ["Te", "1b", "1/3", "2/3", 0.8731]], "relaxed_in": "r²SCAN+rVV10", "starting_structure": "a calculated one from the Open Quantum Materials Database"}, "values": {"host_band_gap_eV": 0.61, "stable_charges": [0], "transition_levels": [], "formation_energy_with_fermi_level_at_valence_band_top_eV": {"+2": 0.99, "0": 0.0}, "formation_energy_with_fermi_level_in_mid_gap_eV": 0.0, "growth_for_these_energies": {"favours_the_defect": "most", "chemical_potentials_from_elements_at_0_K_eV": {"Cd": -1.03, "Hg": -0.32}, "in_equilibrium_with": ["the phases into which the crystal would decompose, in its place", "solid CdTe from the Materials Project", "solid HgTe from the Materials Project"]}}, "ground_state": {"method": "r²SCAN+rVV10", "program": "our DFT code", "energy_above_hull_meV_per_atom": 9, "magnetic_order": "none"}, "notes_on_the_results": {"notes": ["Charges from +2 to −2 were calculated, in a supercell of 48 atoms whose images lie 11.9 Å apart. There, at one mean-value k-point, away from Γ, VASP relaxed 17 defect structures with PBEsol, and then, with r²SCAN+rVV10, the best at each charge that the defect held. A relaxation stops, often at its first step in the second functional, once it is predicted to gain under 4 meV more in the first or 8 meV in the second, and that gain is counted. One that runs out of steps may have up to 50 meV left. The size correction (after Kumagai and Oba) uses a static permittivity of 14.0 to 14.4 by axis, from our DFT code's perturbation theory with r²SCAN. That functional gives this crystal a direct gap of only 0.24 eV, so the permittivity is a rough one, from a coarse k-mesh that avoids the points of high symmetry.", "Aligned by the mean electrostatic potential, HSE06's valence-band top lies 0.20 eV below r²SCAN+rVV10's, and its conduction-band bottom 0.21 eV above r²SCAN+rVV10's, whose gap is 0.20 eV with the supercell's settings. Spin–orbit coupling is left out, and may narrow that gap by up to a few tenths of an eV. Unless it is said below, a deep level stays put while those edges move, so its depth changes by that edge's shift.", "The defect is neutral at every Fermi level, with no level in the gap. No positive state was found to be stable in the gap (though the crossing (+2/0) lies only 0.49 eV inside the valence band).", "At a charge of 0, it has 4 Te at 2.82 Å, where Hg had 4 Te at 2.83 Å.", "These energies put the crystal 9 meV per atom above its competing phases of other formulas, which is within the functional's error, so it is taken as level with them, which narrows the chemical potentials' range or fixes them.", "Another form of this crystal is 5 meV per atom lower, so this one may be unstable to a distortion that this supercell can't hold.", "The remaining notes are on the crystal's structure and ground state.", "In r²SCAN+rVV10, a gap as narrow as this crystal's is often half the real one, or less."]}, "run_times": {"this_property": ["Our DFT code, r²SCAN single point, 2 runs (4 atoms): 4 s (75 k-points) and 8 s (320 k-points) on 4 vCPUs (AMD EPYC).", "Our DFT code, r²SCAN single point with band energies, 4 runs (4 atoms, 196 k-points): from 7 s (bands at 7 k-points) to 11 s (bands at 117 k-points) on 4 vCPUs (AMD EPYC), summing to 35 s.", "Our DFT code, HSE06 single point (4 atoms, 144 k-points): 26 s on 16 vCPUs (AMD EPYC).", "Our DFT code, HSE06 single point with band energies (4 atoms, 144 k-points, bands at 4 k-points): 45 s on 16 vCPUs (AMD EPYC).", "Our DFT code, r²SCAN DFPT permittivity and Born charges with their ground state (4 atoms, 75 k-points): 2.5 min on 4 vCPUs (AMD EPYC).", "Our DFT code, r²SCAN DFPT Γ-point phonons with their ground state (4 atoms, 75 k-points): 6.7 min on 4 vCPUs (AMD EPYC).", "pydefect, finite-size charge corrections, 14 runs: 2 to 3 s each on 4 vCPUs, summing to 30 s.", "Its runs, timed or not, include those on the perfect crystal, and any on an element, but not those behind its hull of competing phases."]}}